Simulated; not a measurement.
{"property": "hyperfine couplings of a paramagnetic defect, as ESR and ENDOR would see them", "host": "zinc-blende GaAs", "formula": "GaAs", "defect": "Cu on a site of Ga next to O on a site of As", "symbol": "Cu_Ga–O_As", "charge": 0, "spin_S": "1/2", "method": "HSE06 in the plane-wave PAW program VASP 6.6.1 (a patched build), in a supercell at a fixed spin. The starting structure and the spin came from an earlier search over sites, shapes and spins, in r²SCAN and HSE06 in our DFT code.", "no_result": "Its calculation didn't finish. So it has no couplings here, which says nothing of the real defect's.", "run_times": ["an HSE06 relaxation and hyperfine couplings in VASP, with no result as it passed its time limit: 60,004 s on 32 vCPUs (AMD EPYC)."]}